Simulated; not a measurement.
{"formula": "Cu12Sb4S13", "space_group": "I-43m", "property": "a calculation that gave no result", "of": "the paramagnet's gap, local moments and mass enhancement, from its d electrons' repulsion", "method": {"name": "DFT+DMFT, starting from the crystal as relaxed in r²SCAN", "program": "Quantum ESPRESSO 7.5", "settings": {"double_counting": "fixed", "bands": "pbesol", "kelvin": 600, "anion_u": true}, "in_general": "Dynamical mean-field theory solves open d shells' density–density repulsion by quantum Monte Carlo, without magnetic order, spin–orbit coupling or correlations between atoms. It starts from DFT, with a fixed U lowering anions' p levels. U is from linear response (±0.5 eV), and J 70% of the atom's. Gaps are mostly within 1 eV of measurement (Fe₂O₃'s is nearly doubled), γ within about threefold. Some Mott insulators stay metallic. This calculation starts from PBEsol's bands. In our tests its gaps on r²SCAN's and PBEsol's bands differed by up to about 0.8 eV, either way. On r²SCAN's its γ was lower in 9 of 10 metals, typically by 15%, and so further below measurement in 8. On r²SCAN's bands over a third of the high-spin oxides of Mn, Fe and Co didn't settle, and so got no values. On PBEsol's, the fluoride MnF₂'s gap is 2 to 4 eV too narrow. Quantum ESPRESSO gives the bands and U. TRIQS gives the orbitals and lattice sums, and w2dynamics the Monte Carlo, which TRIQS repeats. Our own scripts run the loop, fit the self-energy, and derive gaps, masses and γ."}, "notes": ["Its times may leave out other runs that it had begun."], "structure": {"cell": {"a": 10.306}, "sites": [["Cu", "12d", 0.25, 0.5, 0], ["Cu", "12e", 0.2222, 0, 0], ["Sb", "8c", 0.2286, 0.2286, 0.2286], ["S", "2a", 0, 0, 0], ["S", "24g", 0.1163, 0.1163, 0.635]], "relaxed_in": "r²SCAN", "starting_structure": "a measured one from the Crystallography Open Database"}, "notes_on_the_results": {"notes": ["In PBEsol without spin, the d shells of Cu1 and Cu2 have under 0.15 states in the nearest 1.5 eV of the filled bands or of the empty ones. That is this method's cut-off, so it finds no open shell to correlate."]}, "run_times": {"this_calculation": ["Quantum ESPRESSO, PBEsol ground state with its orbital projections (29 atoms): 62 s on 16 vCPUs (Intel Xeon)."]}}